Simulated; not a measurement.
{"stack_from_the_bottom_up": "Mo(110) | C54 TiSi2(001)", "subject": "The electrical resistance and the adhesion of a clean, sharp join of two conductors, as at the floor of a via in a chip's wiring.", "series": ["Sharp joins with Mo(110) (what changes is the other conductor, and with it the match of the lattices)", "Sharp joins with C54 TiSi2(001) (what changes is the other conductor, and with it the match of the lattices)"], "method": {"structure": "Plane-wave PAW r²SCAN in our DFT code, at 0 K, with a smooth cutoff centred on 450 eV and no spin–orbit coupling. The slab has 115 atoms and 78 Å², with vacuum beyond it and a dipole correction. Its crystals share one plane lattice, at which each bulk was relaxed along the normal. Each lead's outer planes keep that bulk's spacing, and the upper ones move as one block. The rest was relaxed with 12 k-points in the plane and 0.2 eV of Gaussian smearing, without spin.", "search": "The learned potentials PET-MAD-XS and PET-MAD proposed forms, in 360 relaxations and short anneals. Those varied each crystal's translation and twin, and the number of each lead's atoms at its face (by whole formula units), which come from or go to its bulk. 2 of 2 independent searches ended within 0.01 J/m² of PET-MAD's lowest. r²SCAN relaxed 5 forms, and the lowest that kept both leads' crystals whole is given. The faces, their terminations and orientation, and the repeat were chosen, and not searched. The interfaces were kept sharp, so mixing and reaction weren't tried.", "resistance": "Landauer transmission at zero bias between two semi-infinite perfect crystals, from plane-wave PAW DFT in our DFT code, in r²SCAN, PBEsol and LAK (the meta-GGA of Lebeda, Aschebrock and Kümmel), all on one structure. The junction's potential comes from a slab of 242 atoms, with about 15 Å or more of each crystal, k-points that span 38 Å or more, a Gaussian smearing of 0.1 eV and no search for lower electronic states. Each crystal's potential comes from a bulk run of its own. The plane waves fade out smoothly around 450 eV in r²SCAN, 330 eV in PBEsol and 570 eV in LAK. The conductance per area, G, is averaged over the electrons' energies at 300 K, with the atoms at rest, and is summed over 62 inequivalent k-points in r²SCAN, on a fixed mesh of 12×10. With G₁ and G₂ the perfect crystals' ballistic conductances, the specific resistance is 1/G − (1/G₁ + 1/G₂)/2, a formula that takes the arriving electrons' directions to be randomised. 1 fΩ m² is 10⁻¹⁵ Ω m².", "adhesion": "The work of adhesion parts two materials. A bare lead is left with a perfect, pure face, for which any atoms come from or go to its bulk. Each half keeps the stack's plane lattice, and was shaken and relaxed by r²SCAN, with no search for reconstructions. The energies are single points with 24 k-points and 0.15 eV of smearing, extrapolated to none, each with a search for lower electronic states, which tries other magnetic orders in r²SCAN only. PBEsol and RPBE use r²SCAN's structures, scaled evenly to their own mean volume of the two leads."}, "checks_and_errors": {"resistance": "This method missed its lab check. On sharp joins of 27 pairs of elemental metals, the main method differed from the resistances measured in cold, mostly sputtered multilayers by a factor of 1.8 on average, with 16 too high, and several off by over threefold. A magnet counted by a quarter of the sum of its two spins' resistances. Without the 4 pairs that mix most in those samples the mean factor was 1.6. Where two pairs' measurements differ by over 75%, it ordered them rightly 83% of the time. Through a layer of h-BN it was many orders of magnitude under the one measurement, whose transferred sheet may not have been in clean contact. We found no usable measurement for a conducting liner, a residue or a compound's join. As a second code, SIESTA with TBtrans repeated 88 of our smaller junctions in PBEsol, on the same structures and by the same formula. Of those, 53 had a liner or residue, and 81 were drawn at random. It gave no result on 2 more. It hadn't finished 2 more. Our DFT code's whole resistance differed from SIESTA's by a median 1.9%, and by at most 17%.", "adhesion": "Works of adhesion missed our lab check, on 12 similar pairs, nearly all with Cu. Clean cells at 0 K differed from the measurements, most of which were made hot, by 99% of their size on average (10 too high).", "our_tests_of_these_stacks": "In 12 stacks, longer leads with refined k-points moved the resistance by under 4%, but by 9% through graphene. In eight, denser k-points moved the work by under 1%. Relaxing 4 Å more of each lead moved the work by up to 3%, and the resistance by up to 4% in six joins and by 5, 9 and 21% through three crystalline films. In 12 joins drawn at random, a search of twice the effort from another seed found a form over 0.01 J/m² lower once, by 0.02 J/m². Another orientation can change both values far more. ", "limits": "A real join is often rough, mixed or contaminated. A small repeat has no widely spaced misfit dislocations, and fixes the crystals' orientation and strain."}, "layers_in_r²SCAN": {"lower Mo": {"crystal": "bcc", "surface_cells": 11, "principal_strains_in_the_plane_percent": [2.0, -1.0], "strain_along_the_normal_percent": -0.5}, "upper TiSi2": {"crystal": "C54", "axes_of_its_indices_A": [4.8, 8.2, 8.5], "surface_cells": 4, "principal_strains_in_the_plane_percent": [1.0, -1.9], "strain_along_the_normal_percent": 0.0, "least_angle_between_its_closest_rows_and_those_of_the_crystal_below_deg": 12}, "atoms_added_to_the_lower_and_the_upper_lead's_perfect_face": [0, 0]}, "resistance": {"by_method": {"r²SCAN": {"specific_resistance_fOhm_m2": 1.77, "conductance_per_fOhm_m2": 0.3186, "perfect_crystal's_ballistic_conductance_per_fOhm_m2": {"lower Mo": 1.15, "upper TiSi2": 0.532}, "percent_of_channels_reflected": {"lower Mo": 72.4, "upper TiSi2": 40.1}, "percent_that_must_reflect_for_want_of_a_channel_at_the_same_wavevector_of_this_cell": {"lower Mo": 54.0, "upper TiSi2": 0.0}, "change_in_the_resistance_on_every_other_k_point_percent": 0.6}, "PBEsol": {"specific_resistance_fOhm_m2": 1.72, "conductance_per_fOhm_m2": 0.3247, "perfect_crystal's_ballistic_conductance_per_fOhm_m2": {"lower Mo": 1.19, "upper TiSi2": 0.531}, "percent_of_channels_reflected": {"lower Mo": 72.7, "upper TiSi2": 38.8}, "percent_that_must_reflect_for_want_of_a_channel_at_the_same_wavevector_of_this_cell": {"lower Mo": 56.0, "upper TiSi2": 1.0}, "change_in_the_resistance_on_every_other_k_point_percent": -0.5}, "LAK": {"specific_resistance_fOhm_m2": 1.81, "conductance_per_fOhm_m2": 0.3124, "perfect_crystal's_ballistic_conductance_per_fOhm_m2": {"lower Mo": 1.1, "upper TiSi2": 0.534}, "percent_of_channels_reflected": {"lower Mo": 71.6, "upper TiSi2": 41.5}, "percent_that_must_reflect_for_want_of_a_channel_at_the_same_wavevector_of_this_cell": {"lower Mo": 51.0, "upper TiSi2": 0.0}, "change_in_the_resistance_on_every_other_k_point_percent": 2.2}}, "range_across_methods_as_percent_of_their_mean": 5.3, "what_it_adds_to_a_via_of_10_by_10_nm_in_r²SCAN_ohm": 17.7, "specific_resistance_if_the_join_scattered_every_electron_at_random_from_r²SCAN's_leads_fOhm_m2": 1.37}, "adhesion": {"lower Mo | upper TiSi2": {"work_of_adhesion_J_m2": {"r²SCAN": 4.1, "PBEsol": 4.32, "RPBE": 3.53}, "work_functions_of_the_parted_faces_in_r²SCAN_eV": {"lower half": 4.5, "upper half": 3.73}}}, "with_copper_for_comparison": {"Cu(111) | Mo(110)": {"specific_resistance_fOhm_m2": {"r²SCAN": 1.46, "PBEsol": 1.39, "LAK": 1.53}, "work_of_adhesion_J_m2": {"r²SCAN": 3.58, "PBEsol": 3.82, "RPBE": 2.85}}, "Cu(111) | C54 TiSi2(001)": {"specific_resistance_fOhm_m2": {"r²SCAN": 1.87, "PBEsol": 1.87, "LAK": 1.88}, "work_of_adhesion_J_m2": {"r²SCAN": 2.52, "PBEsol": 2.77, "RPBE": 1.93}}}, "bonds_and_charges_in_r²SCAN": {"lower Mo | upper TiSi2": {"spacing_of_the_two_first_layers_A": 2.23, "their_ranges_of_heights_A": [0.1, 0.29], "pairs_of_the_two_materials": {"Mo-Si": {"shortest_A": 2.44, "within_3.07_A": {"per_nm2": 24.4, "mean_A": 2.68}}, "Mo-Ti": {"shortest_A": 2.54, "within_3.48_A": {"per_nm2": 20.5, "mean_A": 3.05}}}, "atoms_at_the_interface": {"lower Mo": {"Mo": {"atoms": 11, "mean_bader_charge_e": 0.0}}, "upper TiSi2": {"Ti": {"atoms": 4, "mean_bader_charge_e": 1.21}, "Si": {"atoms": 8, "mean_bader_charge_e": -0.62}}}}, "the leads' deeper relaxed planes": {"lower Mo": {"Mo": {"atoms": 22, "mean_bader_charge_e": 0.01}}, "upper TiSi2": {"Ti": {"atoms": 8, "mean_bader_charge_e": 1.25}, "Si": {"atoms": 16, "mean_bader_charge_e": -0.62}}}, "net_bader_charge_e_per_nm2": {"lower Mo": 0.2, "upper TiSi2": -0.2}}, "structure": {"about": "The relaxed slab. Its first 22 atoms and its next 24 are perfect crystal, which the lower and the upper lead continue.", "cell_A": [[8.2254, 0.0, 0.0], [0.3278, 9.4739, 0.0], [0.0, 0.0, 33.0]], "atoms_A": [["Mo", 6.042, 1.723, 8.717], ["Mo", 6.879, 4.306, 8.717], ["Mo", 7.716, 6.89, 8.717], ["Mo", 0.0, 0.0, 8.717], ["Mo", 0.837, 2.584, 8.717], ["Mo", 1.674, 5.168, 8.717], ["Mo", 2.511, 7.751, 8.717], ["Mo", 3.021, 0.861, 8.717], ["Mo", 3.858, 3.445, 8.717], ["Mo", 4.695, 6.029, 8.717], ["Mo", 5.532, 8.613, 8.717], ["Mo", 7.552, 2.153, 6.5], ["Mo", 0.164, 4.737, 6.5], ["Mo", 1.001, 7.321, 6.5], ["Mo", 1.51, 0.431, 6.5], ["Mo", 2.348, 3.014, 6.5], ["Mo", 3.185, 5.598, 6.5], ["Mo", 4.022, 8.182, 6.5], ["Mo", 4.531, 1.292, 6.5], ["Mo", 5.368, 3.876, 6.5], ["Mo", 6.206, 6.459, 6.5], ["Mo", 7.043, 9.043, 6.5], ["Ti", 1.25, 9.146, 24.054], ["Ti", 5.117, 2.041, 24.054], ["Ti", 1.086, 4.409, 24.054], ["Ti", 5.281, 6.778, 24.054], ["Si", 6.747, 9.117, 24.047], ["Si", 2.388, 2.011, 24.047], ["Si", 6.583, 4.38, 24.047], ["Si", 2.552, 6.748, 24.047], ["Si", 8.01, 6.807, 24.047], ["Si", 3.979, 9.176, 24.047], ["Si", 7.846, 2.07, 24.047], ["Si", 3.815, 4.439, 24.047], ["Ti", 7.132, 0.856, 26.17], ["Ti", 3.102, 3.225, 26.17], ["Ti", 7.296, 5.593, 26.17], ["Ti", 3.266, 7.962, 26.17], ["Si", 5.994, 7.991, 26.176], ["Si", 1.636, 0.886, 26.176], ["Si", 5.83, 3.255, 26.176], ["Si", 1.8, 5.623, 26.176], ["Si", 0.537, 7.932, 26.176], ["Si", 4.404, 0.827, 26.176], ["Si", 0.373, 3.195, 26.176], ["Si", 4.568, 5.564, 26.176], ["Mo", 1.468, 0.329, 15.415], ["Mo", 2.216, 2.921, 15.341], ["Mo", 3.184, 5.598, 15.347], ["Mo", 4.153, 8.276, 15.343], ["Mo", 4.576, 1.395, 15.415], ["Mo", 5.294, 3.968, 15.396], ["Mo", 6.191, 6.472, 15.323], ["Mo", 7.092, 9.029, 15.321], ["Mo", 7.503, 2.166, 15.32], ["Mo", 0.178, 4.724, 15.323], ["Mo", 1.076, 7.228, 15.396], ["Mo", 3.021, 0.861, 13.172], ["Mo", 3.846, 3.443, 13.153], ["Mo", 4.692, 6.034, 13.139], ["Mo", 5.532, 8.633, 13.151], ["Mo", 6.039, 1.735, 13.147], ["Mo", 6.871, 4.316, 13.136], ["Mo", 7.723, 6.88, 13.136], ["Mo", 0.331, 9.461, 13.148], ["Mo", 0.837, 2.563, 13.15], ["Mo", 1.677, 5.162, 13.138], ["Mo", 2.523, 7.753, 13.154], ["Mo", 4.53, 1.299, 10.941], ["Mo", 5.366, 3.88, 10.935], ["Mo", 6.205, 6.465, 10.934], ["Mo", 7.046, 9.045, 10.937], ["Mo", 7.549, 2.151, 10.937], ["Mo", 0.164, 4.731, 10.934], ["Mo", 1.004, 7.316, 10.935], ["Mo", 1.512, 0.423, 10.941], ["Mo", 2.349, 3.008, 10.941], ["Mo", 3.185, 5.598, 10.937], ["Mo", 4.02, 8.188, 10.941], ["Ti", 3.25, 3.27, 17.635], ["Ti", 7.296, 5.594, 17.662], ["Ti", 3.117, 7.918, 17.635], ["Ti", 7.133, 0.858, 17.666], ["Si", 1.72, 1.046, 17.736], ["Si", 5.95, 3.132, 17.606], ["Si", 1.695, 5.568, 17.442], ["Si", 6.001, 7.981, 17.476], ["Si", 4.316, 0.666, 17.731], ["Si", 0.369, 3.209, 17.474], ["Si", 4.672, 5.619, 17.444], ["Si", 0.416, 8.055, 17.609], ["Ti", 3.02, 0.857, 19.844], ["Ti", 7.245, 3.217, 19.762], ["Ti", 3.183, 5.594, 19.651], ["Ti", 7.348, 7.97, 19.763], ["Si", 0.31, 0.833, 19.796], ["Si", 4.53, 3.197, 19.776], ["Si", 0.465, 5.566, 19.768], ["Si", 4.639, 7.914, 19.74], ["Si", 1.837, 7.99, 19.776], ["Si", 5.729, 0.881, 19.795], ["Si", 1.729, 3.273, 19.74], ["Si", 5.902, 5.621, 19.768], ["Ti", 1.014, 2.057, 21.898], ["Ti", 5.206, 4.411, 21.903], ["Ti", 1.161, 6.776, 21.904], ["Ti", 5.353, 9.13, 21.897], ["Si", 8.085, 9.178, 21.904], ["Si", 3.74, 2.104, 21.917], ["Si", 7.925, 4.456, 21.898], ["Si", 3.877, 6.8, 21.872], ["Si", 2.627, 9.084, 21.917], ["Si", 6.508, 2.009, 21.903], ["Si", 2.49, 4.387, 21.873], ["Si", 6.668, 6.731, 21.898]]}, "run_times": ["r²SCAN relaxation of a bulk crystal, in our DFT code (1 atoms): 4 s on 8 vCPUs (AMD EPYC).", "r²SCAN relaxation of a bulk crystal, in our DFT code (6 atoms): 24 s on 16 vCPUs (AMD EPYC).", "r²SCAN relaxation of the bulk crystals on their common plane lattice, in our DFT code (6 atoms): 64 s on 16 vCPUs (AMD EPYC).", "search for the stack's forms with the learned potentials PET-MAD-XS and PET-MAD, 2 runs (115 atoms): 565 to 656 s each on 16 vCPUs (AMD EPYC, Intel Xeon).", "r²SCAN relaxation of the stack, in our DFT code, 5 runs (114 to 115 atoms): 20 to 50 s each on one H200.", "r²SCAN single point of a strained bulk crystal, in our DFT code (1 atoms): 50 s on 16 vCPUs (AMD EPYC).", "r²SCAN single point, in our DFT code, 3 runs (55 to 115 atoms): 29 to 55 s each on one H200.", "r²SCAN relaxation of one of the parted halves, in our DFT code, 2 runs (55 to 60 atoms): 8 to 10 s each on one H200.", "PBEsol relaxation of a bulk crystal, in our DFT code (1 atoms): 6 s on 8 vCPUs (AMD EPYC).", "PBEsol relaxation of a bulk crystal, in our DFT code (6 atoms): 32 s on 16 vCPUs (AMD EPYC).", "PBEsol single point, in our DFT code, 3 runs (55 to 115 atoms): 16 to 29 s each on one H200.", "RPBE relaxation of a bulk crystal, in our DFT code (1 atoms): 6 s on 8 vCPUs (AMD EPYC).", "RPBE relaxation of a bulk crystal, in our DFT code (6 atoms): 37 s on 16 vCPUs (AMD EPYC).", "RPBE single point, in our DFT code, 3 runs (55 to 115 atoms): 16 to 33 s each on one H200.", "r²SCAN transmission in our DFT code (242 atoms): 117 s on one H200.", "PBEsol transmission in our DFT code (242 atoms): 88 s on one H200.", "LAK transmission in our DFT code (242 atoms): 143 s on one H200."]}